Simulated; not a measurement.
{"formula": "Ba4RhSbO8", "space_group": "Cmmm", "property": "point defect", "of": {"defect": "Sb vacancy"}, "method": {"name": "HSE06 supercell at one k-point, with the atoms held where r²SCAN left them after a search in PBEsol, and corrected for its size", "program": "VASP 6.6.1, with our DFT code for the band gap and the permittivities, and pydefect 0.10.1 for the correction"}, "notes": ["Charges from +1 to −5 were calculated, in a supercell of 84 atoms whose images lie 11.5 Å apart. There, at one mean-value k-point, away from Γ, VASP relaxed 45 defect structures with PBEsol, and then, with r²SCAN, the best at each charge that the defect held. A relaxation stops, often at its first step in the second functional, once it is predicted to gain under 4 meV more in the first or 8 meV in the second, and that gain is counted. One that runs out of steps may have up to 50 meV left. The size correction (after Kumagai and Oba) uses a static permittivity of 12.8 to 15.8 by axis.", "Each charge's spin was chosen at a k-point that splits degenerate levels, and in PBEsol unless another came close there, so a higher one may be the true one."], "caution": "Some of these results are doubtful; see the notes after them.", "structure": {"cell": {"a": 5.76, "b": 13.321, "c": 5.76}, "sites": [["Ba", "4i", 0, 0.3535, 0], ["Ba", "4j", 0, 0.144, 0.5], ["Rh", "2a", 0, 0, 0], ["Sb", "2c", 0.5, 0, 0.5], ["O", "4i", 0, 0.158, 0], ["O", "4j", 0, 0.3509, 0.5], ["O", "8o", 0.2535, 0, 0.2576]], "relaxed_in": "r²SCAN", "starting_structure": "a guess, made by putting other elements into another crystal's structure, and relaxing or resizing it with learned potentials"}, "values": {"host_band_gap_eV": 1.84, "stable_charges": [0, -1, -4], "further_charges_may_be_stable": true, "transition_levels": [{"charges": "0/-1", "above_valence_band_eV": null, "below_conduction_band_eV": null}, {"charges": "-1/-4", "above_valence_band_eV": 1.6, "below_conduction_band_eV": 0.25}]}, "ground_state": {"method": "r²SCAN", "program": "our DFT code", "energy_above_hull_meV_per_atom": 0, "magnetic_order": "none"}, "notes_on_the_results": {"notes": ["VASP then ran HSE06 on five of the defect's structures and on the perfect cell, with the atoms held. Those are the states that were stable in r²SCAN or might become so, and the hybrid hasn't tested any other charge. The valence-band top is the perfect cell's highest level, moved by r²SCAN's step from its k-point to the true top, and the gap of 1.8 eV is HSE06's by our DFT code. These values leave out spin–orbit coupling, which narrows the ground state's gap by 0.02 eV.", "As the Fermi level rises through the gap, the defect's charge goes from 0 to −1, then −4. (0/−1) isn't settled: at a charge of 0, a further hole may well be held like the one before it, but this method can't show by how much. (−1/−4) lies 1.60 eV above the valence-band top and 0.25 eV below the conduction-band bottom. It takes more than one electron at once, but there the charge −2 lies 0.02 eV higher and −3 lies 0.02 eV higher, so near that a negative U isn't shown. It isn't known whether the defect can turn positive.", "Counting from the valence-band top, the study from r²SCAN's energies, in the same gap, has (0/−1) not settled; (−1/−2) at 1.48 eV; (−2/−3) at 1.79 eV. Not all of that study's levels are settled.", "At a charge of −4, with one unpaired electron and 60% of the atoms' spin on one Rh, its 6 nearest O (at first 1.99 Å away) move by 0.2 to 0.5 Å outwards. At a charge of −1, with four unpaired electrons and 65% of the atoms' spin on four Rh, its 6 nearest O (at first 1.99 Å away) move about 0.3 Å outwards.", "At a charge of −4, HSE06 leaves a force of 2.0 eV/Å, net of any in the perfect cell, on an atom, so that state might gain up to some tenths of an eV by relaxing.", "At a charge of −3 or above, the vacancy's holes can bond the anions around it in many ways. So further starting structures brought those anions together, or moved one towards the empty site. The most promising new structures, if any, were also relaxed in r²SCAN, and count where it finds them clearly lower. A still lower one isn't ruled out. This method has missed carriers that trap themselves on low-spin Co in its oxides, so it may miss one on Rh here, and a level near a band edge may in truth be deeper. That near the conduction-band bottom, and at so high a charge, (−1/−4) may not lie in the gap at all, given the error of the correction for the cell's size.", "These further numbers aren't settled. By HSE06's own states, at 0, −1, −2, −3 and −4, (0/−1) lies 0.92 eV inside the valence band.", "The study in r²SCAN has these doubts, which the hybrid hasn't tested. With the Fermi level at the conduction-band bottom, Rh on Sb's site and a distant vacancy of Rh together cost 0.9 eV less, so there this vacancy may turn into such a pair.", "The remaining notes are on the crystal's structure and ground state.", "In our tests on compounds of Rh, Ir, Pd, Pt or Au with oxygen or a halogen, so narrow a gap in r²SCAN was typically 45 to 65% narrower than HSE06's, which may itself be too wide."], "on_the_method": {"known_error": "This sort of defect wasn't checked systematically, but donors' levels deeper than 0.1 eV were 0.3 eV from measured ones on average, and anion vacancies' 0.5 eV."}}, "run_times": {"this_property": ["Our DFT code, r²SCAN single point (14 atoms, 48 k-points): 5 s on 4 vCPUs (AMD EPYC).", "Our DFT code, HSE06 single point with band energies (14 atoms, 90 k-points, bands at 4 k-points): 2.3 min on 16 vCPUs (Intel Xeon).", "Our DFT code, r²SCAN single point with band energies (14 atoms, 90 k-points, bands at 4 k-points): 10 s on 4 vCPUs (AMD EPYC).", "Our DFT code, r²SCAN DFPT Γ-point phonons, permittivity and Born charges with their ground state (14 atoms, 200 k-points, further k-points of its own for the field's response): 98 s on 16 vCPUs (AMD EPYC).", "pydefect, finite-size charge corrections, 54 runs: 1 to 4 s each on 4 vCPUs, summing to 1.9 min.", "Its runs, timed or not, include those on the perfect crystal, and the semilocal search for the defect's structures."]}}